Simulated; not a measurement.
{"formula": "CoCuZnGa", "space_group": "P4mm", "property": "orbital make-up of the electronic states", "method": {"name": "r²SCAN, with Löwdin's projections of the states", "program": "our DFT code", "known_error": "In our tests on 61 crystals, our DFT code and VASP agreed within 0.05 eV on a centre and 1 point on a share nine times in ten, but another choice of orbitals often changes a share by 10 to 60% of itself, and typically moves a centre by 0.1 eV, or by 0.3 for an early metal's d and 0.7 for a metal's p."}, "notes": ["Our DFT code projects the states on free atoms' orbitals, made orthogonal by Löwdin's method, and our own script averages over energy, so counts and shares are approximate.", "A shell's centre is the mean energy of the middle 80% of its filled states, over all its element's atoms, and its marks are the means around their 10% and 90% points. Its count includes its share of the bonds, so a formally empty shell has one too.", "In our tests against measurement (in arXiv:1505.05245 and arXiv:2007.11150), r²SCAN put the d states of Zn and Cd 1.6 to 3.2 eV too high.", "Energies are from the Fermi level, and states are counted down to −12 eV, or −17 for Zn 3d, Ga 4s and Ga 4p. A shell may have gaps between its marks, so its centre is a mean and needn't be a level. Weight in a distant band can pull a mark far out, and the centre too.", "Densities of states are of both spins, and are converged to about 5%, except beside narrow peaks and in dips. Those at the Fermi level are averaged over about 0.1 eV, so beside a steep edge they take in its tail.", "The rest of the states lies in shells that aren't named, such as most elements' outer s, or in no orbital, as between the atoms. Most metals' empty p shells aren't projected on, so their neighbours' counts and shares take in part of that weight.", "The remaining notes are on the crystal's structure and ground state.", "r²SCAN puts the magnetic metals Cr, Fe and Co too low in energy beside many of their compounds, so one that has been made can seem unstable, most of all where that element is among its competing phases.", "r²SCAN can give a metal moments that are too large, or that the real one lacks, and can choose the wrong order."], "caution": "The crystal's structure or ground state is in some doubt; see the notes after the results.", "structure": {"cell": {"a": 2.945, "c": 5.673}, "sites": [["Co", "1a", 0, 0, 0], ["Cu", "1a", 0, 0, 0.4939], ["Zn", "1b", 0.5, 0.5, 0.7496], ["Ga", "1b", 0.5, 0.5, 0.2277]], "relaxed_in": "r²SCAN", "starting_structure": "a calculated one from the Alexandria database"}, "values": {"filled_shells": {"Co 3d": {"electrons_per_atom": 8.0, "centre_eV": -1.95, "lower_mark_eV": -3.9, "upper_mark_eV": -0.7}, "Cu 3d": {"electrons_per_atom": 9.7, "centre_eV": -3.74, "lower_mark_eV": -4.9, "upper_mark_eV": -2.7}, "Zn 3d": {"electrons_per_atom": 10.0, "centre_eV": -7.65, "lower_mark_eV": -8.0, "upper_mark_eV": -7.0}, "Ga 4s": {"electrons_per_atom": 1.2, "centre_eV": -7.67, "lower_mark_eV": -10.8, "upper_mark_eV": -3.0}, "Ga 4p": {"electrons_per_atom": 2.7, "centre_eV": -4.52, "lower_mark_eV": -8.9, "upper_mark_eV": -1.1}}, "states_at_the_fermi_level_per_eV_per_atom": 0.34, "mean_states_per_eV_per_atom_in_ranges_from_the_fermi_level": {"−1.5 to 0 eV": 0.69, "−0.3 to 0 eV": 0.38, "0 to 0.3 eV": 0.34, "0 to 1.5 eV": 0.37}, "shares_at_the_fermi_level_percent": {"Co 3d": 50, "Ga 4p": 16, "Cu 3d": 6, "Ga 4s": 4, "Zn 3d": 1, "the rest": 23}, "states_at_the_fermi_level_per_eV_per_atom_of_its_element": {"Co 3d": 0.67, "Cu 3d": 0.083, "Zn 3d": 0.013, "Ga 4s": 0.054, "Ga 4p": 0.22}}, "ground_state": {"method": "r²SCAN", "program": "our DFT code", "energy_above_hull_meV_per_atom": 73, "magnetic_order": "antiferromagnetic"}, "notes_on_the_results": {"notes": ["Within 1.5 eV of the Fermi level the density of states, per eV and atom and averaged over about 0.1 eV, is highest (1.13) at −1.00 eV. Within 1.5 eV of the Fermi level it is lowest (0.27) at +0.50 eV.", "The remaining notes are on the crystal's structure and ground state.", "In its magnetic order, a distortion strains the crystal by up to 2.9%, which is averaged out in the structure that is given."]}, "run_times": {"this_property": ["Our DFT code, r²SCAN single point with density of states (8 atoms, 432 k-points, 3,168-point k-mesh for the density of states, spin-polarised): 69 s on 16 vCPUs (AMD EPYC)."]}}